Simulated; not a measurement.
{"formula": "Nb2Ir2GaBi", "space_group": "I-42d", "property": "effective masses", "method": {"name": "r²SCAN without spin–orbit coupling or phonons, as the bare bands' conductivity masses, averaged over each edge's carriers at 300 K", "program": "The DFT code and BoltzTraP2 26.3.1", "known_error": "In our tests against HSE06 with spin–orbit coupling, r²SCAN's mean masses were 8% off for the electrons of 12 semiconductors and 13% off for the holes of nine, which were mostly too light."}, "notes": ["A carrier's mass is the harmonic mean over directions.", "The distance to the next band is the least at one k-point, among the states within 0.1 eV of the edge.", "Spin–orbit coupling splits a degenerate valence top, and can make the holes' density-of-states mass lighter.", "The remaining notes are on the crystal's structure and ground state.", "In an intermetallic compound, boride, carbide or silicide of a transition metal, the gap in r²SCAN can be too wide as well as too narrow."], "values": {"electron_mass_mₑ": 0.33, "electron_masses_by_direction_mₑ": {"in the ab plane": 0.26, "along c": 0.67}, "electron_density_of_states_mass_mₑ": 0.44, "effective_density_of_conduction_states_at_300_K_per_cm3": 7.4e+18, "conduction_bottom_at": "Γ", "distance_to_the_next_conduction_band_eV": 0.0, "hole_mass_mₑ": 0.72, "hole_masses_by_direction_mₑ": {"in the ab plane": 0.6, "along c": 1.2}, "hole_density_of_states_mass_mₑ": 1.4, "effective_density_of_valence_states_at_300_K_per_cm3": 4.1e+19, "valence_top_at": "Γ", "distance_to_the_next_valence_band_eV": 0.0}, "structure": {"cell": {"a": 6.174, "c": 12.308}, "sites": [["Nb", "8c", 0, 0, 0.2432], ["Ir", "8d", 0.2352, 0.25, 0.125], ["Ga", "4a", 0, 0, 0], ["Bi", "4b", 0, 0, 0.5]], "relaxed_in": "r²SCAN", "starting_structure": "a calculated one from the Open Quantum Materials Database"}, "ground_state": {"method": "r²SCAN", "program": "dft", "energy_above_hull_meV_per_atom": 30, "magnetic_order": "none"}, "notes_on_the_results": {"notes": ["Two bands meet at the valence top, to within 5 meV."]}, "run_times": {"this_property": ["r²SCAN single point with band energies (12 atoms, 5×5×5 k-mesh, bands at 30 k-points): 36 s on 4 vCPUs (Intel Xeon).", "r²SCAN single point with band energies, 5 runs (12 atoms, 5×5×5 k-mesh): from 13 s (bands at 244 k-points) to 59 s (bands at 320 k-points) on 16 vCPUs, summing to 3.0 min.", "BoltzTraP2, band interpolation and Boltzmann transport (12 atoms, 7 bands, 557 irreducible k-points): 15 s on 4 vCPUs (Intel Xeon).", "Together these used 52 vCPU-minutes."]}}